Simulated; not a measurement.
{"formula": "C17H10AgF5N4O2", "space_group": "P-1", "property": "effective masses", "method": {"name": "r²SCAN+rVV10 without spin–orbit coupling or phonons, as the bare bands' conductivity masses, averaged over each edge's carriers at 300 K", "program": "The DFT code and BoltzTraP2 26.3.1"}, "notes": ["A carrier's mass is the harmonic mean over directions.", "The distance to the next band is the least at one k-point, among the states within 0.1 eV of the edge.", "A density-of-states mass gives the effective density of states at 300 K, and can lie under the conductivity mass where a band isn't parabolic.", "Values are capped at 50 mₑ. A heavier mass is only rough, and the interpolation's noise can make it far too light.", "Coordinates of k are in the reciprocal axes of the conventional cell.", "The remaining notes are on the crystal's structure and ground state.", "r²SCAN+rVV10 puts Cu's and Ag's filled d levels too high, so such a compound's gap is typically 0.6 to 1.1 eV too narrow, and can close."], "caution": "Some of these results are doubtful; see the notes after them.", "values": {"electron_mass_mₑ": 3.5, "electron_masses_by_direction_mₑ": {"at 12° from the normal to the bc plane": 1.4, "at 12° from b": 6.0, "normal to the ab plane": "over 50"}, "electron_mass_within_layers_mₑ": 2.9, "electron_density_of_states_mass_mₑ": 3.7, "effective_density_of_conduction_states_at_300_K_per_cm3": 1.8e+20, "conduction_bottom_at": "zone-boundary point k = (0.5, 0, 0)", "distance_to_the_next_conduction_band_eV": 0.22, "hole_mass_mₑ": "over 50", "hole_masses_by_direction_mₑ": {"at 17° from the normal to the bc plane": "over 50", "at 20° from b": "over 50", "at 9° from c": "over 50"}, "hole_mass_within_layers_mₑ": "over 50", "hole_density_of_states_mass_mₑ": 14, "effective_density_of_valence_states_at_300_K_per_cm3": 1.3e+21, "valence_top_at": "zone-boundary point k = (0.5, 0, 0)", "distance_to_the_next_valence_band_eV": 0.12}, "structure": {"cell": {"a": 5.419, "b": 10.325, "c": 14.999, "alpha": 73.44, "beta": 87.53, "gamma": 83.77}, "sites": [["Ag", "2i", 0.1696, 0.0417, 0.3881], ["C", "2i", 0.0252, 0.3615, 0.0094], ["C", "2i", 0.0862, 0.3774, 0.5635], ["C", "2i", 0.1164, 0.5436, 0.4143], ["C", "2i", 0.1485, 0.586, 0.9347], ["C", "2i", 0.1706, 0.446, 0.9452], ["C", "2i", 0.1985, 0.6913, 0.6297], ["C", "2i", 0.2061, 0.4204, 0.4769], ["C", "2i", 0.2249, 0.811, 0.8236], ["C", "2i", 0.2452, 0.7846, 0.1863], ["C", "2i", 0.2658, 0.8386, 0.2726], ["C", "2i", 0.3011, 0.6755, 0.8659], ["C", "2i", 0.3329, 0.884, 0.0961], ["C", "2i", 0.3813, 0.8855, 0.7575], ["C", "2i", 0.4024, 0.6062, 0.6146], ["C", "2i", 0.4236, 0.3395, 0.4525], ["C", "2i", 0.4633, 0.3718, 0.1621], ["C", "2i", 0.4715, 0.2004, 0.498], ["O", "2i", 0.08, 0.9152, 0.2852], ["O", "2i", 0.4632, 0.8029, 0.3149], ["N", "2i", 0.1585, 0.8212, 0.5805], ["N", "2i", 0.3246, 0.8751, 0.516], ["N", "2i", 0.3231, 0.298, 0.2274], ["N", "2i", 0.4028, 0.1686, 0.2685], ["H", "2i", 0.044, 0.2542, 0.0147], ["H", "2i", 0.0468, 0.8599, 0.8379], ["H", "2i", 0.0566, 0.6565, 0.6818], ["H", "2i", 0.157, 0.2856, 0.6151], ["H", "2i", 0.2029, 0.5757, 0.3463], ["H", "2i", 0.298, 0.4028, 0.9012], ["H", "2i", 0.3311, 0.9921, 0.7233], ["H", "2i", 0.3444, 0.1475, 0.5498], ["H", "2i", 0.3818, 0.4746, 0.1303], ["H", "2i", 0.4188, 0.4997, 0.6534], ["F", "2i", 0.0109, 0.7606, 0.173], ["F", "2i", 0.1768, 0.9978, 0.0734], ["F", "2i", 0.3426, 0.8285, 0.0251], ["F", "2i", 0.3918, 0.665, 0.1962], ["F", "2i", 0.4409, 0.0831, 0.8937]], "relaxed_in": "r²SCAN+rVV10", "starting_structure": "a measured one from the Crystallography Open Database"}, "ground_state": {"method": "r²SCAN+rVV10", "program": "dft", "energy_above_hull_meV_per_atom": 345, "magnetic_order": "none"}, "notes_on_the_results": {"notes": ["Electrons, whose edge lies at the zone-boundary point k = (0.5, 0, 0): 1.45 mₑ at 12° from the normal to the bc plane, 6.00 at 12° from b and over 20000 normal to the ab plane, with a harmonic mean of 3.51. Within the layers the mass runs from 1.63 mₑ at 32° from the normal to the bc plane to 12.6 at 18° from [11−1], with a harmonic mean of 2.88. Their density-of-states mass, with all bands and valleys, is 3.66 mₑ. At the edge's own wavevector, the next band lies 0.36 eV higher. Among the states within 0.1 eV of the edge, that vertical distance falls to about 0.22 eV.", "Holes, whose edge lies at the zone-boundary point k = (0.5, 0, 0): 95 mₑ at 17° from the normal to the bc plane, 240 at 20° from b and 930 at 9° from c, with a harmonic mean of 190. Within the layers the mass runs from 100 mₑ at 32° from [1−10] to 320 at 17° from [11−1], with a harmonic mean of 150. Their density-of-states mass, with all bands and valleys, is 14.2 mₑ. At the edge's own wavevector, the next band lies 0.14 eV lower. Among the states within 0.1 eV of the edge, that vertical distance falls to about 0.12 eV.", "The remaining notes are on the crystal's structure and ground state.", "Its volume ends 7% smaller than in the measured structure from which it began. The calculation leaves out thermal and zero-point expansion."], "on_the_method": {"known_error": "We have no test on bands as narrow as its electrons' and holes', whose masses depend strongly on the functional, and whose real carriers often hop as small polarons."}}, "run_times": {"this_property": ["r²SCAN+rVV10 single point with band energies, 6 runs (78 atoms, 18 k-points): from 13 s (bands at 1 k-point) to 2.7 min (bands at 320 k-points) on 16 vCPUs (AMD EPYC), summing to 6.8 min.", "BoltzTraP2, band interpolation and Boltzmann transport (78 atoms, 6 bands, 170 irreducible k-points): 4 s on 4 vCPUs (Intel Xeon).", "Together these used 1.8 vCPU-hours."]}}